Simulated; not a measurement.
{"formula": "Rb2CmO3", "space_group": "C2/m", "property": "electric field gradients and quadrupole couplings", "method": {"name": "r²SCAN", "program": "dft", "known_error": "In our tests on 74 crystals, none a known magnet or with a U, 83 quadrupole couplings lay typically 10% from the measured ones, but small ones can be far off, and in four salts with nearly degenerate d orbitals Fe's Mössbauer splittings were mostly 1.6 to 3 times too large."}, "notes": ["The gradients are for atoms at rest. Vzz is the tensor's principal value of largest size. A coupling is the size of eQVzz/h, for the isotope's tabulated quadrupole moment Q (Stone, IAEA, INDC(NDS)-0833, 2021). A site's number counts its element's sites in the structure's order.", "Spin–orbit coupling is left out, which can move the gradients at and beside Cm. In our tests it moved some heavy elements' by next to nothing, and Bi's in Bi₂Se₃ by over half.", "The gradients are those of the magnetic state, whose order, uneven filling of the orbitals or slight distortion can give a site a gradient or an asymmetry that the structure's symmetry forbids. Where it makes a site's atoms differ, the largest is given. An NQR line leaves out the hyperfine field of that order, which would split it.", "The remaining notes are on the crystal's structure and ground state.", "Nearly all the compounds of Cm from which the hull is built are copies of like elements' compounds, so a missing competing phase is likelier than usual.", "A partly filled 5f shell has several states in r²SCAN, and a calculation can end in one that is up to 0.1 eV per atom above the lowest, with another gap and another ranking of the magnetic orders.", "The ground state's moments on curium are the spins alone, without the orbital moments that spin–orbit coupling brings. The real moments on curium, and their order, may be quite different, or they may vanish.", "r²SCAN can choose the wrong magnetic order in a metal."], "caution": "Some of these results are doubtful; see the notes after them.", "structure": {"cell": {"a": 6.321, "b": 10.907, "c": 6.92, "beta": 108.16}, "sites": [["Rb", "2a", 0, 0, 0], ["Rb", "2d", 0, 0.5, 0.5], ["Rb", "4g", 0, 0.3448, 0], ["Cm", "4h", 0, 0.1672, 0.5], ["O", "4i", 0.1673, 0, 0.6858], ["O", "8j", 0.2347, 0.1992, 0.3104]], "relaxed_in": "r²SCAN", "starting_structure": "a guess, made by putting other elements into another crystal's structure, with its cell estimated from like compounds, by learned potentials and a fit to DFT's volumes"}, "values": {"sites": {"Rb1": {"Vzz_1e21_V_per_m2": -15.1, "asymmetry": 0.35, "Vzz_axis": "at 16° to its shortest bond (to O)", "isotope": "87Rb", "quadrupole_coupling_size_MHz": 48.7, "highest_NQR_line_MHz": 24.8}, "Rb2": {"Vzz_1e21_V_per_m2": 8.85, "asymmetry": 0.15, "Vzz_axis": "at 65° to its shortest bond (to O)", "isotope": "87Rb", "quadrupole_coupling_size_MHz": 28.6, "highest_NQR_line_MHz": 14.3}, "Rb3": {"Vzz_1e21_V_per_m2": -11.8, "asymmetry": 0.23, "Vzz_axis": "at 36° to its shortest bond (to O)", "isotope": "87Rb", "quadrupole_coupling_size_MHz": 38.0, "highest_NQR_line_MHz": 19.2}, "Cm": {"Vzz_1e21_V_per_m2": null}, "O1": {"Vzz_1e21_V_per_m2": -3.54, "asymmetry": 0.6, "isotope": "17O", "quadrupole_coupling_size_MHz": 2.19, "highest_NQR_line_MHz": 0.619}, "O2": {"Vzz_1e21_V_per_m2": -3.57, "asymmetry": 0.46, "isotope": "17O", "quadrupole_coupling_size_MHz": 2.21, "highest_NQR_line_MHz": 0.639}}}, "ground_state": {"method": "r²SCAN", "program": "dft", "energy_above_hull_meV_per_atom": 8, "magnetic_order": "ferromagnetic"}, "notes_on_the_results": {"notes": ["In 10²¹ V/m², Vzz comes out as +8.26 (asymmetry 0.31) at Cm. That isn't given as a value, since the f shell may be partly filled, and this calculation can't be relied on for which of its orbitals are filled.", "At O1 and O2, a coarser mesh of k-points may change the gradient by up to a quarter, or by 0.04 × 10²¹ V/m² where it is small.", "The remaining notes are on the crystal's structure and ground state.", "r²SCAN puts the filled 5f levels of curium too high and the empty ones too low, which can close a gap, and then makes its magnetic order unreliable. Such salts are usually insulators, so the real crystal may well have a gap."]}, "run_times": {"this_property": ["r²SCAN single point with electric field gradients, 2 runs (12 atoms, spin-polarised): 61 s (448 k-points) and 2.0 min (900 k-points) on 16 vCPUs (Intel Xeon)."]}}